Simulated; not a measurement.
{"formula": "Sr3Mg4Au4", "space_group": "Immm", "property": "optical response and colour of a metal", "method": {"name": "r²SCAN", "program": "dft", "known_error": "In our tests on 21 metals, its reflectance near 633 nm missed the measured one by 4 percentage points in the median, but by 19 to 28 in copper, TiN and AuAl₂, and in an earlier test by 38 in VN."}, "notes": ["The spectrum is that of independent particles, without local fields or spin–orbit coupling. The free electrons' damping isn't calculated, but taken as 0.1 eV. The transitions between bands are smeared by 0.1 eV, and their lifetimes, which would smooth peaks and dips, are left out.", "A reflectance is a flat surface's at normal incidence, and the colour is that of its mirror reflection in daylight. They and ε are means over polarisations. The film is free-standing and has that mean ε, and the sunlight is AM1.5G. The sphere is far smaller than the wavelength, and a value for a range is a mean over photon energy. The dip is the lowest clear local minimum from 390 to 750 nm, and its place is only rough.", "r²SCAN puts the filled d bands of Au too high, so any transitions from them begin too low, in a true metal by some tenths of an eV.", "The lowest plasmon is taken as the first energy at which ε₁ rises through zero with an ε₂ under 2, or under 5 if that zero is sharp. The strongest peak of energy loss can lie far higher. Over 8 eV ε₁ often grazes zero, so the plasmon can be many eV wide, and another zero could have counted. Its energy hasn't been tested against measurement."], "values": {"unscreened_plasma_energy_of_free_electrons_eV": 3.55, "least_unscreened_plasma_energy_over_polarisations_eV": 3.14, "polarisation_of_plasmon_and_onset": "along a", "lowest_plasmon_eV": 8.77, "interband_onset_eV": null, "reflectance_percent": {"450 nm": 60, "550 nm": 70, "633 nm": 73, "650 nm": 73}, "permittivity_at_633_nm": {"ε1": -13, "ε2": 11}, "dip_in_reflectance": {"wavelength_nm": 480, "reflectance_percent": 59}, "interband_ε2": {"0.5 eV": 95, "0.75 eV": 69, "1 eV": 44, "1.25 eV": 32, "1.5 eV": 21, "2 eV": 10, "3 eV": 5.8, "5 eV": 4.0}, "plasmonic_quality_−ε1/ε2_at_633_nm": 1.2, "colour_CIELAB": {"L*": 86, "a*": 2, "b*": 8, "C*": 8}, "sunlight_absorbed_by_an_opaque_piece_percent": 29, "daylight_through_a_10_nm_film_percent": 40, "width_of_hyperbolic_range_eV": 0.0, "absorption_of_a_small_sphere_in_water_um2_per_um3": {"400 to 700 nm": 28, "700 to 1350 nm": 3.9}, "mean_interband_ε2_from_800_to_2500_nm": 50}, "structure": {"cell": {"a": 4.369, "b": 8.229, "c": 15.312}, "sites": [["Sr", "2a", 0, 0, 0], ["Sr", "4j", 0.5, 0, 0.3824], ["Mg", "8l", 0, 0.3084, 0.3223], ["Au", "4h", 0, 0.2035, 0.5], ["Au", "4i", 0, 0, 0.2254]], "relaxed_in": "r²SCAN", "starting_structure": "a calculated one from the Alexandria database"}, "ground_state": {"method": "r²SCAN", "program": "dft", "energy_above_hull_meV_per_atom": 3, "magnetic_order": "none"}, "notes_on_the_results": {"notes": ["The free electrons' plasma energy is 3.55 eV (4.2 along a, 3.1 along b and 3.2 along c). The plasmon is given for light polarised along a, where the crystal conducts best. That polarisation's ε₁ first rises through zero at 4.15 eV, but with an ε₂ of 2.2 that is too damped to count as a plasmon. With such a loss a zero counts only if its width is under a fifth of its energy, and this one's width is 1.03 eV. The lowest zero that is sharp, or has little loss, is the plasmon at 8.77 eV.", "Up to 8 eV, the mean ε₂ of the transitions between bands has a local peak of 4.3 at 5.2 eV. For light polarised along a, the ε₂ of the transitions between bands is already over 1 at 0.3 eV, the lowest energy that is looked at, so no onset is given. A clear window, in which it stays under 1 just above the plasmon, is looked for only where the plasmon lies under 5 eV.", "At 633 nm, depending on the polarisation, it reflects 72% along a, 74% along b and 75% along c, a contrast of 3 points.", "Between 0.5 and 5 eV, a small sphere of it in water absorbs with its most prominent peak at 3.54 eV, where its cross-section for each volume is 152 μm² per μm³ and ε is −2.9 + 2.0i for the polarisation that absorbs most. The sphere's plasmon needs ε₁ near −3.5 and a small ε₂.", "From 4.15 eV to 5.26 eV, ε₁ is negative for one polarisation and positive for another, and that is the widest of several such stretches. But to count as hyperbolic it has to be larger in size than ε₂ in both, and no such range is 0.05 eV wide. Within that stretch it comes nearest at 4.70 eV, where ε is 1.4 + 3.8i along a, −1.3 + 3.0i along b and 0.98 + 2.3i along c."]}, "run_times": {"this_property": ["r²SCAN single point with independent-particle optics (11 atoms, 240 k-points, 60-point k-mesh for the optics, 167 bands, k·p interpolation between the k-points): 99 s on 4 vCPUs (AMD EPYC)."]}}